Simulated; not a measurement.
{"material": "amorphous HfSiO₄", "defect": "interstitial B", "method": "These results are calculated by density functional theory, in the hybrid HSE06 unless a key names another functional. The film is modelled by 6 periodic cells, with no surface, which were chosen from 8 for a low energy, a wide gap and few dangling bonds. First the learned potential PET-MAD-S 1.6 quenched them from the melt at about 70 K/ps, with springs to keep hot anions from pairing. r²SCAN then aged each by keeping whichever of over 100 local disturbances lowered it, and r²SCAN+rVV10 relaxed it to zero stress. Plain r²SCAN then relaxed its atoms once more. Each site is a random hollow of a cell. The film only relaxes about the defect, and isn't melted or annealed with it, so an impurity that was there during growth may be bonded otherwise. The search can move the defect by a bond or more, and to another place at each charge. Our plane-wave PAW DFT code relaxed each charge at fixed volume and spin, first in r²SCAN (500 eV) from distorted starts and from the neighbouring charges' structures, and then in HSE06 (450 eV) from the best of those, at Γ. Spin–orbit coupling and zero-point motion are left out. Charged cells have Kumagai and Oba's correction, and vertical levels that of Gake et al., both in our own code, with the film's dielectric constants from perturbation theory in r²SCAN, at Γ in one to three of its cells.", "known_error": "In our tests, mostly on vacancies, H and main-group guests in oxides and nitrides, a site's thermodynamic level in HSE06 moved by 0.05 eV in VASP at the same structures (root mean square), by 0.2 in a cell four times as large, and by 0.2 with 60% more starts, which moved a mean of six sites by 0.1. Most hardly moved, and a few by 1 eV or more. Those starts moved HSE06's vertical levels by 0.4 eV, and formation energies in both HSE06 and r²SCAN by 0.2, apart from two sites in Si₃N₄. Where we compared them, HSE06's gaps of such cells lay from about 1.5 eV under measured ones (SiO₂ and AlN) to about 1 over (Nb₂O₅), so whether a level near an edge is in a real film's gap isn't settled.", "check_against_measurements": "In HSE06, eleven vertical levels in amorphous oxides were 0.9 eV from measured absorption, photoemission and detrapping energies (root mean square), which misses our bar of 0.6, though an absorption also has the attraction that these leave out. The error in a change was 1.2 eV, against 2.1 for predicting none. HSE06's thermodynamic levels in two silicate glasses failed against redox potentials in melts: under 80% of pairs were in order, and changes were worse than predicting none. A melt compensates each charge and these cells don't, and the errors follow the defect's charge, by about 1 eV for each unit.", "definitions": "A level is the Fermi level at which two relaxed charges are equal in energy, whatever barrier lies between them. A vertical level keeps the atoms of its first charge, and has no attraction between electron and hole. Each method's edges are its own highest filled and lowest empty levels of the same cell with nothing added. They can be tail states, and they and the film's own traps can lie on the miscoordinated atoms that a fast quench leaves. U is the level at which a charge gains an electron less that at which it loses one. It is given only at sites where every carrier is on or beside the defect, and the spin on the B changes in both steps with no bond between anions made or broken, so its mean needn't be the difference of the mean levels. A carrier counts as spread if under about half of it lies in a sphere of 15 atoms' volume. So small a cell can't hold a shallow, hydrogen-like state. A state with no unpaired electron is spin-restricted. Each method has its own state of each charge, which is the lowest that it found, except that one with a spread carrier has to be 0.7 eV lower to count, and one with a carrier trapped elsewhere 0.5 eV. Charges that weren't tried can be lower, as the film itself can trap further carriers. A bond is any contact within 0.45 Å of the covalent radii's sum that no third atom bridges at over 80°. Formation energies have the Fermi level at the method's own valence edge, and exchange atoms with α-rhombohedral B. They leave out what the glass itself gained, where undoing the defect shows a gain. If the B held all the change, its formal valence would be the charge. An atom's spin or share is that in its Voronoi cell.", "charges_tried": ["+3", "+2", "+1"], "site": "6 of 6", "place_angstrom": [6.04, 7.47, 11.26], "the_host_cells_atoms_by_number_of_bonds_in_r2scan": {"Hf": {"5": 3, "6": 12, "7": 3}, "O": {"2": 36, "3": 36}, "Si": {"4": 18}}, "structure_before_relaxing_made_from_the_r2scan_host": {"lattice_angstrom": [[11.503, -0.005, 0.246], [-0.005, 11.708, -0.087], [0.246, -0.087, 11.244]], "positions_angstrom": {"Hf1": [4.73, 9.12, 5.4], "Hf2": [11.22, 11.03, 1.56], "Hf3": [3.26, 10.63, 8.06], "Hf4": [6.1, 2.56, 10.02], "Hf5": [11.15, 4.14, 5.41], "Hf6": [0.31, 0.24, 9.45], "Hf7": [7.0, 9.18, 3.42], "Hf8": [7.96, 3.81, 1.02], "Hf9": [5.01, 0.48, 4.88], "Hf10": [8.44, 10.36, 5.98], "Hf11": [10.75, 2.57, 1.66], "Hf12": [3.76, 6.9, 3.51], "Hf13": [0.2, 5.58, 2.58], "Hf14": [6.19, 4.19, 4.73], "Hf15": [1.15, 3.53, 7.86], "Hf16": [9.31, 4.44, 9.1], "Hf17": [8.78, 1.14, 3.91], "Hf18": [2.84, 3.65, 4.81], "O19": [5.08, 11.12, 8.54], "O20": [7.39, 2.62, 5.31], "O21": [8.07, 10.08, 10.47], "O22": [9.92, 3.2, 11.4], "O23": [4.56, 1.51, 2.3], "O24": [4.51, 2.45, 4.93], "O25": [8.38, 10.76, 4.04], "O26": [1.13, 10.72, 4.95], "O27": [1.14, 11.14, 7.56], "O28": [5.47, 7.88, 3.83], "O29": [8.85, 7.53, 6.06], "O30": [4.18, 7.17, 1.52], "O31": [2.45, 2.82, 10.64], "O32": [10.13, 10.99, 9.15], "O33": [10.37, 10.15, 6.42], "O34": [10.85, 6.95, 7.58], "O35": [1.98, 6.53, 2.33], "O36": [0.61, 4.25, 0.92], "O37": [5.68, 4.45, 6.58], "O38": [0.27, 2.0, 8.65], "O39": [9.81, 2.66, 5.28], "O40": [4.0, 8.75, 7.37], "O41": [4.64, 1.43, 10.72], "O42": [2.02, 6.72, 7.61], "O43": [6.63, 2.12, 0.71], "O44": [2.31, 2.56, 3.18], "O45": [0.53, 8.11, 9.31], "O46": [8.84, 2.58, 2.45], "O47": [6.76, 9.24, 5.72], "O48": [8.51, 5.93, 8.13], "O49": [2.34, 0.88, 1.07], "O50": [6.34, 3.58, 2.67], "O51": [1.36, 5.11, 4.4], "O52": [9.48, 10.23, 1.32], "O53": [10.56, 0.79, 2.93], "O54": [6.78, 1.02, 3.3], "O55": [6.97, 9.44, 1.51], "O56": [10.72, 6.71, 1.57], "O57": [3.85, 10.98, 6.02], "O58": [3.78, 7.14, 5.62], "O59": [7.65, 5.52, 4.67], "O60": [10.01, 5.72, 10.44], "O61": [7.64, 3.94, 10.27], "O62": [2.98, 5.41, 11.24], "O63": [4.44, 6.16, 8.07], "O64": [8.8, 0.68, 6.1], "O65": [1.87, 8.01, 0.22], "O66": [6.29, 0.24, 6.39], "O67": [1.07, 8.8, 6.71], "O68": [2.98, 0.01, 3.55], "O69": [2.47, 0.39, 9.62], "O70": [3.12, 4.03, 7.05], "O71": [11.27, 0.98, 0.4], "O72": [0.74, 10.19, 10.8], "O73": [3.01, 9.03, 3.99], "O74": [6.84, 1.36, 8.74], "O75": [4.89, 3.74, 9.03], "O76": [7.73, 10.74, 7.99], "O77": [4.26, 5.01, 4.05], "O78": [1.16, 2.95, 5.82], "O79": [8.34, 5.67, 1.42], "O80": [8.46, 7.83, 3.58], "O81": [10.28, 5.95, 4.47], "O82": [1.17, 4.69, 9.47], "O83": [10.96, 4.36, 7.49], "O84": [5.42, 10.47, 3.91], "O85": [8.8, 7.98, 0.19], "O86": [8.98, 8.61, 8.41], "O87": [11.08, 3.72, 3.33], "O88": [8.7, 2.96, 7.78], "O89": [1.09, 10.15, 2.43], "O90": [2.82, 9.36, 9.46], "Si91": [2.98, 1.28, 2.51], "Si92": [8.6, 2.3, 6.36], "Si93": [3.53, 7.18, 7.22], "Si94": [1.56, 8.88, 10.3], "Si95": [0.46, 10.25, 6.33], "Si96": [6.07, 2.03, 2.23], "Si97": [6.41, 0.03, 7.99], "Si98": [2.75, 6.85, 0.89], "Si99": [9.26, 7.24, 7.6], "Si100": [3.07, 1.34, 10.81], "Si101": [0.71, 7.64, 7.78], "Si102": [1.84, 4.31, 10.87], "Si103": [9.43, 6.55, 0.59], "Si104": [4.55, 4.57, 7.71], "Si105": [8.79, 6.67, 4.64], "Si106": [8.82, 10.08, 9.07], "Si107": [8.27, 9.43, 0.6], "Si108": [2.06, 10.32, 3.7], "B109": [6.04, 7.47, 11.26]}}, "gap_in_hse06_ev": 5.85, "gap_in_r2scan_ev": 4.68, "levels": [{"charges": "+3/+2", "above_valence_edge_in_hse06_ev": 4.56, "below_conduction_edge_in_hse06_ev": 1.29, "above_valence_edge_in_r2scan_ev": 3.65}, {"charges": "+2/+1", "above_valence_edge_in_hse06_ev": 2.77, "below_conduction_edge_in_hse06_ev": 3.09, "above_valence_edge_in_r2scan_ev": 2.08}, {"charges": "+3/+1", "above_valence_edge_in_hse06_ev": 3.66, "below_conduction_edge_in_hse06_ev": 2.19, "above_valence_edge_in_r2scan_ev": 2.86}], "vertical_levels": [{"from_charge": "+2", "to_charge": "+3", "above_valence_edge_in_hse06_ev": 0.14, "below_conduction_edge_in_hse06_ev": 5.71}, {"from_charge": "+2", "to_charge": "+1", "above_valence_edge_in_hse06_ev": 4.34, "below_conduction_edge_in_hse06_ev": 1.52}, {"from_charge": "+1", "to_charge": "+2", "above_valence_edge_in_hse06_ev": 1.23, "below_conduction_edge_in_hse06_ev": 4.62}], "u_by_charge_in_hse06_ev": {"+2": -1.79}, "states_in_hse06": [{"charge": "+3", "unpaired_electrons": 0, "lowest_of_the_charges_tried_at_fermi_levels": "below 3.66 eV", "formation_energy_in_r2scan_ev": -6.94, "correction_included_in_hse06_ev": 1.7, "bonds_of_the_added_B": "O at 1.36, O at 1.36, O at 1.45 Å", "unpaired_electrons_tried_in_either_method": [0], "starts": {"HSE06": 1, "r²SCAN": 12}, "largest_force_ev_per_angstrom": 0.012, "relaxed_positions_of_atoms_that_moved_over_0.15_angstrom": {"Hf1": [4.57, 9.2, 5.16], "Hf2": [10.76, 10.75, 1.59], "Hf3": [3.06, 10.66, 7.93], "Hf6": [0.15, 0.27, 9.5], "Hf7": [7.25, 9.36, 3.41], "Hf8": [8.06, 3.68, 1.06], "Hf9": [5.14, 0.45, 4.74], "Hf10": [8.34, 10.35, 6.13], "Hf11": [10.85, 2.43, 1.77], "Hf12": [3.29, 6.54, 3.85], "Hf13": [0.4, 5.54, 2.46], "Hf18": [2.96, 3.5, 4.95], "O19": [4.86, 11.26, 8.38], "O21": [7.75, 9.77, 10.49], "O22": [10.07, 3.1, 11.58], "O23": [4.57, 1.34, 2.46], "O24": [4.54, 2.3, 5.09], "O27": [0.97, 11.32, 7.51], "O28": [5.04, 7.67, 3.07], "O30": [4.46, 7.47, 0.76], "O31": [2.44, 2.92, 10.25], "O32": [9.89, 10.98, 9.37], "O34": [10.88, 7.04, 7.42], "O35": [2.31, 6.49, 2.06], "O36": [0.83, 4.23, 0.88], "O38": [0.11, 2.05, 8.77], "O40": [3.97, 8.86, 7.25], "O42": [2.06, 6.81, 7.4], "O44": [2.38, 2.46, 3.34], "O46": [8.95, 2.59, 2.6], "O47": [6.73, 9.12, 5.38], "O49": [2.28, 1.26, 0.99], "O51": [1.64, 5.39, 4.32], "O52": [8.71, 9.99, 1.63], "O53": [10.45, 0.61, 2.96], "O55": [6.48, 8.65, 1.45], "O57": [3.85, 10.99, 5.79], "O58": [4.02, 7.16, 5.61], "O61": [7.76, 3.83, 10.32], "O62": [3.12, 5.44, 11.01], "O66": [6.37, 0.0, 6.29], "O67": [1.09, 8.99, 6.8], "O68": [2.74, -0.19, 3.21], "O69": [2.32, 0.42, 9.64], "O71": [11.09, 0.74, 0.52], "O72": [0.43, 9.98, 10.89], "O73": [2.77, 8.96, 4.0], "O74": [6.72, 1.39, 8.57], "O75": [5.04, 3.87, 9.08], "O76": [7.54, 10.68, 8.09], "O77": [4.3, 4.88, 4.13], "O78": [1.17, 3.14, 5.85], "O82": [1.12, 4.84, 9.42], "O84": [5.4, 10.37, 3.67], "O85": [8.77, 7.81, 0.2], "O87": [11.3, 3.74, 3.37], "O89": [0.67, 9.98, 2.46], "O90": [2.58, 9.49, 9.37], "Si95": [0.35, 10.36, 6.32], "Si97": [6.27, 0.02, 7.92], "Si98": [2.93, 6.91, 0.59], "Si100": [3.03, 1.45, 10.68], "Si102": [1.91, 4.38, 10.73], "Si103": [9.46, 6.4, 0.63], "Si106": [8.64, 10.02, 9.16], "Si107": [7.88, 9.04, 0.57], "Si108": [1.8, 10.25, 3.61], "B109": [5.53, 7.81, 12.99]}}, {"charge": "+2", "unpaired_electrons": 1, "carriers": "on or beside the defect", "formation_energy_in_r2scan_ev": -3.29, "correction_included_in_hse06_ev": 0.8, "bonds_of_the_added_B": "O at 1.30, O at 1.33, Hf at 2.54 Å", "atoms_with_most_spin": [{"atom": "B109", "spin": 0.45}, {"atom": "Hf12", "spin": 0.23, "from_the_added_atom_angstrom": 2.5, "bonds": "O at 2.00, O at 2.01, O at 2.02, O at 2.11, O at 2.30, B at 2.54 Å"}, {"atom": "O28", "spin": 0.1, "from_the_added_atom_angstrom": 1.3, "bonds": "B at 1.30, Hf at 2.20, Hf at 2.44 Å"}], "other_minima": [{"uncorrected_energy_over_this_in_hse06_ev": -0.25, "unpaired_electrons": 1, "carriers": "some trapped elsewhere in the film"}], "unpaired_electrons_tried_in_either_method": [1], "starts": {"HSE06": 2, "r²SCAN": 19}, "largest_force_ev_per_angstrom": 0.035, "relaxed_positions_of_atoms_that_moved_over_0.15_angstrom": {"Hf5": [11.01, 4.22, 5.41], "Hf7": [7.11, 9.3, 3.33], "Hf12": [2.89, 6.54, 4.18], "Hf14": [6.18, 4.34, 4.81], "Hf16": [9.18, 4.54, 8.96], "Hf18": [2.8, 3.36, 4.9], "O20": [7.19, 2.72, 5.43], "O23": [4.59, 1.41, 2.53], "O24": [4.27, 2.15, 5.21], "O28": [5.5, 7.8, 3.41], "O29": [8.94, 7.71, 5.97], "O30": [4.28, 7.37, 1.26], "O31": [2.54, 2.76, 10.81], "O33": [10.33, 10.3, 6.43], "O37": [5.54, 4.51, 6.64], "O39": [9.64, 2.8, 5.24], "O42": [2.04, 6.78, 7.42], "O44": [2.25, 2.37, 3.22], "O47": [6.76, 9.14, 5.56], "O48": [8.45, 6.06, 7.99], "O49": [2.44, 0.73, 1.08], "O50": [6.23, 3.58, 2.86], "O51": [1.3, 5.35, 4.46], "O57": [3.92, 10.86, 5.97], "O58": [4.07, 7.05, 5.75], "O59": [7.62, 5.65, 4.77], "O62": [3.1, 5.36, 11.33], "O63": [4.33, 6.11, 8.26], "O66": [6.38, 0.05, 6.31], "O68": [2.99, -0.2, 3.52], "O73": [2.85, 8.83, 4.14], "O74": [6.76, 1.4, 8.62], "O77": [4.02, 4.87, 4.24], "O78": [1.01, 3.06, 5.8], "O82": [1.34, 4.67, 9.52], "O84": [5.36, 10.33, 3.81], "O89": [1.04, 10.0, 2.47], "Si91": [2.99, 1.12, 2.55], "B109": [4.88, 7.29, 13.79]}}, {"charge": "+1", "unpaired_electrons": 0, "carriers": "on or beside the defect", "lowest_of_the_charges_tried_at_fermi_levels": "above 3.66 eV", "formation_energy_in_r2scan_ev": -1.21, "correction_included_in_hse06_ev": 0.21, "bonds_of_the_added_B": "O at 1.36, O at 1.38, Hf at 2.32 Å", "unpaired_electrons_tried_in_either_method": [0, 2], "starts": {"HSE06": 1, "r²SCAN": 32}, "largest_force_ev_per_angstrom": 0.033, "relaxed_positions_of_atoms_that_moved_over_0.15_angstrom": {"Hf5": [10.98, 4.2, 5.39], "Hf7": [7.05, 9.26, 3.3], "Hf12": [2.89, 6.53, 4.22], "Hf14": [6.1, 4.41, 4.85], "Hf16": [9.15, 4.55, 8.93], "Hf18": [2.69, 3.32, 4.91], "O20": [7.03, 2.74, 5.47], "O23": [4.56, 1.45, 2.57], "O24": [4.11, 2.06, 5.28], "O28": [5.51, 7.88, 3.43], "O29": [8.96, 7.72, 5.97], "O30": [4.3, 7.37, 1.38], "O31": [2.57, 2.75, 10.89], "O33": [10.3, 10.37, 6.45], "O37": [5.51, 4.53, 6.7], "O39": [9.51, 2.87, 5.17], "O41": [4.72, 1.3, 10.79], "O42": [2.02, 6.81, 7.34], "O43": [6.52, 2.28, 0.84], "O44": [2.18, 2.34, 3.2], "O45": [0.62, 7.98, 9.31], "O47": [6.77, 9.17, 5.58], "O48": [8.43, 6.08, 7.97], "O49": [2.45, 0.68, 1.1], "O50": [6.19, 3.62, 2.92], "O55": [6.98, 9.57, 1.42], "O57": [3.94, 10.87, 5.99], "O58": [4.14, 7.03, 5.76], "O59": [7.59, 5.69, 4.8], "O60": [9.88, 5.69, 10.36], "O62": [3.1, 5.36, 11.42], "O63": [4.26, 6.11, 8.3], "O64": [8.73, 0.81, 5.97], "O66": [6.39, 0.07, 6.36], "O67": [0.94, 8.93, 6.78], "O68": [2.97, -0.22, 3.53], "O70": [2.97, 3.97, 7.14], "O73": [2.81, 8.85, 4.24], "O75": [4.76, 3.67, 9.12], "O77": [3.97, 4.8, 4.36], "O78": [0.93, 2.99, 5.85], "O82": [1.38, 4.64, 9.54], "O83": [10.82, 4.42, 7.52], "O89": [1.03, 9.98, 2.51], "Si91": [2.97, 1.1, 2.57], "Si92": [8.38, 2.4, 6.3], "Si95": [0.38, 10.4, 6.37], "Si96": [6.03, 2.11, 2.38], "Si102": [1.99, 4.26, 10.97], "Si104": [4.38, 4.53, 7.83], "Si108": [1.98, 10.2, 3.78], "B109": [4.76, 7.18, 13.98]}}]}